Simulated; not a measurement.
{"formula": "Ni5O8", "space_group": "C2/m", "property": "surface energy and band edges", "of": {"face": "(1 0 0)", "termination": "Ni, with 4 O at 0.90 Å beneath it as cut"}, "method": {"name": "r²SCAN+U (U = 2.4 eV on Ni) on a slab, with HSE06 for the band edges that are marked so", "program": "dft", "known_error": "Magnets with a gap are untested, and on ten faces of other crystals ionisation energies were on average 0.8 eV too low in r²SCAN and 0.4 eV off in HSE06, and up to 1.7 and 1.1 too low. No slab in those tests had a U."}, "notes": ["The slab was started in the crystal's magnetic order, and no other was tried at the face.", "The moments are sizes, for each element's outermost atoms, however deep those lie. Each is within a sphere whose radius is about 0.4 of its atom's shortest bond, so a change in that bond at the face changes the value by that alone.", "The cut breaks 15.0 Ni–O (2.06 Å) bonds per nm², for the two new faces together.", "With a U, the d or f electrons at a face may have several states, and no other was sought.", "The slab is bare and stoichiometric. A learned potential (PET-OMat) chose its cut and starting positions, from which r²SCAN+U relaxed it, with its middle held. A reconstruction may have been missed.", "The remaining notes are on the crystal's structure and ground state.", "In our tests on oxides of divalent Mn or Ni, the gap in r²SCAN with a U was mostly too narrow, by up to 1.8 eV.", "r²SCAN+U can choose the wrong magnetic order, or give one to a crystal that really has none."], "values": {"surface_energy_J_per_m2": 0.79, "ionisation_energy_eV": 6.03, "electron_affinity_eV": 4.88, "ionisation_energy_hse06_eV": 6.67, "electron_affinity_hse06_eV": 4.54, "gap_at_face_eV": 1.15, "tensile_surface_stress_averaged_over_directions_N_per_m": -0.9, "outer_atoms_move_out_from_slab_middle_A": {"Ni": -0.41}, "moment_within_spheres_of_topmost_atoms_μB": {"Ni": 1.51}, "their_moment_within_spheres_in_the_crystal_μB": {"Ni": 1.62}}, "structure": {"cell": {"a": 9.289, "b": 5.593, "c": 4.775, "beta": 97.27}, "sites": [["Ni", "2a", 0, 0, 0], ["Ni", "4h", 0, 0.252, 0.5], ["Ni", "4i", 0.2908, 0, 0.9365], ["O", "4i", 0.1033, 0, 0.3541], ["O", "4i", 0.3897, 0, 0.6068], ["O", "8j", 0.1165, 0.2285, 0.8512]], "relaxed_in": "r²SCAN+U (U = 2.4 eV on Ni)", "starting_structure": "a guess, made by putting other elements into another crystal's structure, and relaxing or resizing it with learned potentials", "slab": {"atoms": 65, "thickness_A": 23.0, "surface_cell": {"a": 4.77, "b": 5.59, "gamma": 90.0}}}, "ground_state": {"method": "r²SCAN+U", "program": "dft", "energy_above_hull_meV_per_atom": 83, "magnetic_order": "antiferromagnetic"}, "run_times": {"this_property": ["The learned potential PET-OMat, first guess at the structure, which DFT may not use (13 atoms): 10 s on 4 vCPUs (AMD EPYC).", "The learned potential PET-OMat, screening and relaxations of candidate slabs, 4 runs: from 71 s (at most 188 atoms, 1 face) to 3.6 min (at most 96 atoms, 12 faces) on 16 vCPUs (Intel Xeon), summing to 8.2 min.", "r²SCAN+U relaxation in a fixed cell, 10 runs (spin-polarised, cell with vacuum): from 49 s (39 atoms, 9 k-points, 5 steps) to 17 min (130 atoms, 15 k-points, 7 steps) on 16 vCPUs (AMD EPYC), summing to 38 min.", "r²SCAN+U relaxation in a fixed cell (130 atoms, 28 k-points, spin-polarised, cell with vacuum, 7 steps): 18 min on 32 vCPUs (AMD EPYC).", "r²SCAN+U single point, 23 runs (spin-polarised): from 24 s (13 atoms, 288 k-points) to 9.5 min (130 atoms, 12 k-points, cell with vacuum) on 16 vCPUs (AMD EPYC), summing to 59 min.", "r²SCAN+U single point, 3 runs (13 atoms, spin-polarised): from 28 s (96 k-points) to 54 s (120 k-points) on 4 vCPUs (AMD EPYC), summing to 2.1 min.", "r²SCAN+U single point, 2 runs (spin-polarised, cell with vacuum): 5.1 min (65 atoms, 100 k-points) and 24 min (130 atoms, 60 k-points) on 32 vCPUs (AMD EPYC).", "r²SCAN+U single point with band energies, 4 runs (65 atoms, spin-polarised, cell with vacuum): from 3.8 min (36 k-points, bands at 24 k-points) to 8.9 min (36 k-points, bands at 38 k-points) on 16 vCPUs (AMD EPYC), summing to 24 min.", "r²SCAN+U single point with band energies (13 atoms, 60 k-points, bands at 1 k-point, spin-polarised): 22 s on 4 vCPUs (AMD EPYC).", "r²SCAN+U single point with band energies (130 atoms, 60 k-points, bands at 22 k-points, spin-polarised, cell with vacuum): 28 min on 32 vCPUs (AMD EPYC).", "HSE06 single point with band energies (13 atoms, 60 k-points, bands at 7 k-points, spin-polarised): 83 s on 16 vCPUs (AMD EPYC).", "HSE06 single point, 4 runs (39 atoms, spin-polarised, cell with vacuum): from 27 min (9 k-points) to 54 min (12 k-points) on 16 vCPUs (AMD EPYC), summing to 2.9 h.", "HSE06 single point, with its SCF unconverged (78 atoms, 12 k-points, spin-polarised, cell with vacuum): 23 min on 32 vCPUs (AMD EPYC).", "HSE06 single point, unfinished (78 atoms, 12 k-points, spin-polarised, cell with vacuum): 10 h on 32 vCPUs (AMD EPYC).", "Together these used 453 vCPU-hours.", "These runs were for 5 cuts of its faces together."]}}